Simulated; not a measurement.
{"formula": "LiCl2", "space_group": "P-1", "property": "spin–orbit splittings at the band edges", "method": {"name": "r²SCAN with spin–orbit coupling", "program": "dft", "known_error": "In our tests on 11 semiconductors with no atom heavier than tellurium, r²SCAN's split-off energies were typically 5% under the measured ones (in Carrier and Wei, arXiv:cond-mat/0403409), while its gaps are usually too narrow, and its spin splittings have had only one test against measurement (Sakano et al., arXiv:1205.3005)."}, "notes": ["The bands, and so the gap, were made self-consistent with spin–orbit coupling, with no atom moved.", "The crystal has an inversion, which with time reversal keeps every level twofold, so no band's spins are split.", "Coordinates of k are in the reciprocal axes of the conventional cell.", "The remaining notes are on the crystal's structure and ground state.", "The gap of a halide in r²SCAN+rVV10 is typically 25 to 35% too narrow, by our tests."], "caution": "The crystal's structure or ground state is in some doubt; see the notes after the results.", "values": {"r²SCAN_gap_without_the_coupling_eV": 3.01, "r²SCAN_gap_with_the_coupling_eV": 3.0, "valence_top_at": "zone-boundary point k = (0.5, 0, −0.5)", "conduction_bottom_at": "zone-boundary point k = (−0.5, 0.5, 0.5)", "valence_spin_splitting_meV": 0, "valence_spin_splitting_coefficient_α_eV_Å": 0, "conduction_spin_splitting_meV": 0, "conduction_spin_splitting_coefficient_α_eV_Å": 0}, "structure": {"cell": {"a": 3.802, "b": 3.828, "c": 9.167, "alpha": 97.07, "beta": 101.19, "gamma": 104.68}, "sites": [["Li", "2i", 0.1012, 0.2562, 0.3652], ["Cl", "2i", 0.095, 0.1125, 0.9149], ["Cl", "2i", 0.3031, 0.3586, 0.6465]], "relaxed_in": "r²SCAN+rVV10", "starting_structure": "a calculated one from the Alexandria database"}, "ground_state": {"method": "r²SCAN+rVV10", "program": "dft", "energy_above_hull_meV_per_atom": 37, "magnetic_order": "none"}, "notes_on_the_results": {"notes": ["Without the coupling, neither edge is a threefold level that lies clear of the other bands, so no split-off energy is given.", "The remaining notes are on the crystal's structure and ground state.", "The crystal's relaxation moved far from the starting structure.", "The crystal's strongest bonds, judged by their lengths, formed layers before its relaxation, and now form a three-dimensional network."]}, "run_times": {"this_property": ["r²SCAN single point, 2 runs (6 atoms): 5 s (72 k-points) and 18 s (320 k-points) on 4 vCPUs (Intel Xeon).", "r²SCAN single point with band energies, 3 runs (6 atoms, 72 k-points): from 9 s (bands at 30 k-points) to 22 s (bands at 241 k-points) on 4 vCPUs (Intel Xeon), summing to 44 s.", "r²SCAN+SOC single point with band energies (6 atoms, 72 k-points, with a search for the band edges over many further k-points): 8 s on 16 vCPUs (Intel Xeon).", "Together these used 6.6 vCPU-minutes."]}}